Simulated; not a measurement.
{"formula": "NbPd2", "space_group": "Immm", "property": "dilute substitutional solute", "of": {"solute": "Ir"}, "method": {"name": "r²SCAN supercell, relaxed in a fixed cell and corrected for its strain", "program": "dft", "known_error": "In pure non-magnetic metals, plain r²SCAN missed 22 measured heats of solution by 0.13 eV on average and up to 0.5, 32 changes of volume by 0.6 Å³ and up to 3.8, with transition metals' the worst, and 18 bindings with a vacancy by 0.07 eV and up to 0.2, and all three heats at saturation were 0.3 to 0.7 eV too high; no compound was checked."}, "notes": ["One atom of Ir took the place of one of Pd or Nb in a supercell of 48 atoms that repeats every 9.7 Å, and the atoms were relaxed in the fixed cell. Each of two unlike sites was calculated."], "structure": {"cell": {"a": 2.827, "b": 3.93, "c": 8.41}, "sites": [["Nb", "2a", 0, 0, 0], ["Pd", "4i", 0, 0, 0.3336]], "relaxed_in": "r²SCAN", "starting_structure": "a calculated one from the Materials Project"}, "values": {"replaces": "Pd", "heat_of_solution_from_its_element_eV": -0.69, "chemical_potential_of_the_replaced_atom_for_that_heat_from_its_element_eV": -0.63, "heat_of_solution_at_saturation_eV": 0.26, "change_of_volume_Å3_per_solute_atom": -0.2}, "ground_state": {"method": "r²SCAN", "program": "dft", "energy_above_hull_meV_per_atom": 0, "magnetic_order": "none"}, "notes_on_the_results": {"notes": ["Its heat of solution on Pd is −0.69 eV, counted from fcc Ir (space group Fm-3m), so dissolving it gives off heat. That is for the growth of the host that favours the solute most, with a chemical potential, counted from the element at 0 K, of −0.63 eV for Pd, in equilibrium with solid Nb₂Pd from the Materials Project. The heat would be 0.38 eV on Nb, in the growth that favours each. So those differences needn't be site preferences. The Ir prefers the site of Pd to that of Nb by 1.41 eV where the host is grown poorest in Pd, and the site of Pd to that of Nb by 0.90 eV where it is poorest in Nb. At saturation the heat on Pd is 0.26 eV, with chemical potentials, counted from the elements at 0 K, of −0.78 eV for Ir and −0.46 eV for Pd, in equilibrium with solid NbPd₃ from the Materials Project and solid NbIr from the Materials Project. The higher the heat at saturation, the less dissolves.", "With the Ir on Pd, relaxing moves the nearest atoms: 5 Nb by 0.04 Å inwards; 7 Pd by 0.01 Å outwards on average. The Ir ends 0.05 Å off the site, and as nearest neighbours has 5 Nb at 2.73 to 2.81 Å and 7 Pd at 2.81 to 2.83 Å. By the cell's stress and the host's bulk modulus, each atom of Ir would hardly change the crystal's volume, by −0.2 Å³. The Ir has next to no moment.", "On Nb the Ir would change the volume by −3.4 Å³, and has 2 Nb at 2.69 Å and 10 Pd at 2.79 Å.", "No site between the atoms was calculated. Each cell was relaxed again after the Ir had been pushed 0.3 Å off its place, so that no symmetry could hold it. That gained no more than 0.02 eV. A lower form may still have been missed. Zero-point motion and the entropy of vibrations are left out."]}, "run_times": {"this_property": ["Choice of a supercell: 3 s on 16 vCPUs (AMD EPYC).", "r²SCAN single point (3 atoms, 3,072 k-points): 14 s on 16 vCPUs (AMD EPYC).", "r²SCAN single point, 6 runs: from 19 s (3 atoms, 3,072 k-points) to 92 s (48 atoms, 3×3×3 k-mesh, spin-polarised) on 16 vCPUs (Intel Xeon), summing to 5.2 min.", "r²SCAN relaxation in a fixed cell, 6 runs (48 atoms, 3×3×3 k-mesh): from 31 s (4 steps) to 1.8 min (5 steps) on 16 vCPUs (Intel Xeon), summing to 6.4 min.", "Together these used 3.2 vCPU-hours.", "Its runs, timed or not, include those on the perfect crystal, but not any shared ones behind its elements' energies and its competing phases."]}}